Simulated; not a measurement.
{"formula": "Zr4Ni3Ir", "space_group": "Pmm2", "property": "relaxed structure and formation energy", "method": {"name": "r²SCAN", "program": "dft", "known_error": "On alloys and other crystals with few anions or none in our tests, it missed measured formation enthalpies by 0.05 eV per atom and volumes by 1.5% on average. Its competing phases and elements may have used any of our builds. Put on one zero, their energies agreed within 0.13 meV per atom in nine of ten, but about one magnetic run in fifty ended in another state."}, "notes": ["A learned potential took the relaxation's first steps, and DFT finished it. No distortion of lower symmetry was looked for, except any that an order of spins or orbitals brings, so the crystal may be unstable against one.", "The values with spin–orbit coupling rest on a further run, with no atom moved. All the others leave it out.", "The hull is built from a list of measured and predicted phases of these elements, in the same method. Most of those were relaxed by a learned potential and then loosely by DFT, which in a few left the potential's cell as it was.", "In our tests the cohesive energies of 22 transition metals missed by 0.4 eV per atom on average, and a compound carries its elements' errors in proportion.", "The states at the Fermi level are averaged over about 0.1 eV.", "A label such as Zr1 counts that element's sites, in the structure's order.", "The formation energy is relative to ω-Zr (lower in r²SCAN than its usual form), ferromagnetic fcc Ni and fcc Ir.", "Our list of phases has no other structure of this formula, so none was compared."], "structure": {"cell": {"a": 3.309, "b": 4.125, "c": 10.019}, "sites": [["Zr", "1a", 0, 0, 0], ["Zr", "1b", 0, 0.5, 0.2855], ["Zr", "1c", 0.5, 0, 0.5041], ["Zr", "1d", 0.5, 0.5, 0.7781], ["Ni", "1a", 0, 0, 0.7214], ["Ni", "1b", 0, 0.5, 0.5603], ["Ni", "1c", 0.5, 0, 0.2368], ["Ir", "1d", 0.5, 0.5, 0.0557]], "relaxed_in": "r²SCAN", "before_relaxation": {"source": "a calculated one from the Alexandria database", "space_group": "Pmm2", "cell": {"a": 3.371, "b": 4.137, "c": 10.024}, "sites": [["Zr", "1a", 0, 0, 0], ["Zr", "1b", 0, 0.5, 0.287], ["Zr", "1c", 0.5, 0, 0.5042], ["Zr", "1d", 0.5, 0.5, 0.7799], ["Ni", "1a", 0, 0, 0.7222], ["Ni", "1b", 0, 0.5, 0.5611], ["Ni", "1c", 0.5, 0, 0.2365], ["Ir", "1d", 0.5, 0.5, 0.0569]]}}, "values": {"formation_energy_eV_per_atom": -0.584, "energy_above_hull_meV_per_atom": 9, "cohesive_energy_eV_per_atom": 6.06, "band_gap_eV": 0.0, "states_at_fermi_level_per_eV_per_atom": 0.67, "unenhanced_sommerfeld_coefficient_mJ_per_K2_per_mol_of_atoms": 1.58, "density_g_per_cm3": 8.9, "volume_Å3_per_atom": 17.09, "magnetic_order": "none", "formation_energy_with_spin_orbit_eV_per_atom": -0.583, "band_gap_with_spin_orbit_eV": 0.0, "states_at_fermi_level_with_spin_orbit_per_eV_per_atom": 0.67, "dimensions_of_bonding": 3, "is_polar": true, "nearest_neighbours_Å": {"Ni–Ni": 2.62, "Zr–Ni": 2.68, "Zr–Ir": 2.7}, "neighbours": {"Zr1": "4 Ir at 2.70 Å, 3 Ni (1 at 2.79 and 2 at 2.89 Å) and 8 Zr (2 at 3.31, 4 at 3.45 and 2 at 3.53 Å)", "Zr2": "5 Ni (4 at 2.69 and 1 at 2.75 Å), 2 Ir at 2.84 Å and 8 Zr (2 at 3.31, 4 at 3.43 and 2 at 3.53 Å)", "Zr3": "7 Ni (1 at 2.68, 4 at 2.70 and 2 at 2.73 Å) and 8 Zr (2 at 3.31 and 6 at 3.43 Å)", "Zr4": "6 Ni (4 at 2.70 and 2 at 2.74 Å), 1 Ir at 2.78 Å and 8 Zr (2 at 3.31, 2 at 3.43 and 4 at 3.45 Å)", "Ni1 and Ni2": "2 Ni at 2.62 Å and 7 Zr at 2.70 to 2.79 Å", "Ni3": "7 Zr (1 at 2.68, 4 at 2.69 and 2 at 2.89 Å) and 2 Ir at 2.75 Å", "Ir": "7 Zr (4 at 2.70, 1 at 2.78 and 2 at 2.84 Å) and 2 Ni at 2.75 Å"}, "shortest_distances_of_other_pairs_Å": {"Ir–Ir": 3.31}, "lowest_mixture_of_other_formulas": [{"formula": "ZrNi", "space_group": "Cmcm", "share_of_atoms": 0.5, "formation_energy_eV_per_atom": -0.456, "structure_is_from": "the Materials Project"}, {"formula": "Zr2NiIr", "space_group": "Pmn2_1", "share_of_atoms": 0.5, "formation_energy_eV_per_atom": -0.73, "structure_is_by_analogy": true}], "energy_above_that_mixture_meV_per_atom": 9}, "notes_on_the_results": {"notes": ["The relaxed crystal is itself among the listed phases, one from Alexandria.", "No lower state came from starting with parallel or opposed spins."]}, "run_times": {"relaxation_and_ground_state": ["The learned potential PET-OMat, first guess at the structure, which DFT may not use (8 atoms): 16 s on 4 vCPUs (AMD EPYC).", "r²SCAN single point, 13 runs (8 atoms): from 15 s (252 k-points, spin-polarised, light settings) to 36 s (672 k-points) on 4 vCPUs, summing to 5.1 min.", "r²SCAN relaxation, 2 runs (8 atoms): 39 s (672 k-points, 4 steps) and 44 s (270 k-points, 6 steps) on 4 vCPUs (Intel Xeon 6975P-C).", "r²SCAN single point with band energies (8 atoms, 324 k-points, bands at 294 k-points): 36 s on 4 vCPUs (Intel Xeon 6975P-C).", "r²SCAN single point with density of states (8 atoms, 120 k-points, 960-point k-mesh for the density of states): 18 s on 4 vCPUs (AMD EPYC).", "r²SCAN+SOC single point with density of states (8 atoms, 120 k-points, 960-point k-mesh for the density of states): 40 s on 16 vCPUs (AMD EPYC).", "Together these used 41 vCPU-minutes."]}}